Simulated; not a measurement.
{"formula": "YAg2ScO4", "space_group": "P-3m1", "property": "lattice thermal conductivity", "of": {"temperature_K": 600}, "method": {"name": "the phonons' Boltzmann equation with three-phonon, four-phonon and isotope scattering, and wave-like tunnelling between branches, on forces from r²SCAN", "program": "The DFT code, phono3py 4.13 and FourPhonon 1.3, with our own scripts for the force constants", "known_error": "In our test of r²SCAN near 300 K on 7 crystals with such strongly damped phonons, it was typically a factor of 1.4 from the measured value, and mostly too low."}, "notes": ["Y and Sc are ordered here on sites with like surroundings, over which a real sample may mix them at random. The conductivity is the ordered model's. Scattering by disorder is left out, so the disordered alloy's may be several times lower, above all where it mixes unlike masses.", "The conductivity is a mean over directions, for the perfect lattice as it is at 0 K, whether or not that survives to this temperature.", "The force constants were fitted to the forces in 108 randomly displaced supercells, with Born charges found by perturbation theory with r²SCAN.", "The strongest bonds set the cubic forces' share, which says little of a loosely held atom.", "The carriers' medians are weighted by the heat that each mode carries, and that of the free path needn't be the product of the other two. These medians follow whichever modes still carry the heat, so more scattering can raise them.", "Branches are counted from the lowest at each wavevector.", "The phonons' mesh has 1,445 wavevectors, and a listed mode's share of the heat is that of all its equivalent wavevectors together. The modes nearest Γ also stand for the longer waves that the mesh misses, so their shares, and those of the lowest frequencies, depend on the mesh. The four-phonon rates are sampled at random, so the lifetime and share of a mode that is scattered mostly that way can be far off.", "Tunnelling between branches is in the conductivity, and is left out of the shares of the heat and of the medians.", "An element's sites are numbered in the order in which the structure lists them.", "Wavevectors q are in the reciprocal axes of the conventional cell.", "The remaining notes are on the crystal's structure and ground state.", "r²SCAN puts Cu's and Ag's filled d levels too high, so such a compound's gap is typically 0.8 to 1.5 eV too narrow, and can close."], "caution": "Some of these results are doubtful; see the notes after them.", "structure": {"cell": {"a": 3.357, "c": 12.421}, "sites": [["Ag", "2d", "1/3", "2/3", 0.2561], ["Y", "1a", 0, 0, 0], ["Sc", "1b", 0, 0, 0.5], ["O", "2d", "1/3", "2/3", 0.0898], ["O", "2d", "1/3", "2/3", 0.4225]], "relaxed_in": "r²SCAN", "starting_structure": "a calculated one from the Open Quantum Materials Database"}, "values": {"conductivity_W_per_m_K": 4.8, "conductivity_by_axis_W_per_m_K": {"a": 4.2, "b": 4.2, "c": 5.9}, "isotopically_pure_conductivity_W_per_m_K": 4.8, "conductivity_in_100_nm_grains_W_per_m_K": 3.8, "conductivity_by_axis_within_one_100_nm_grain_W_per_m_K": {"a": 3.5, "b": 3.5, "c": 4.3}, "frequency_below_which_heat_is_carried_in_100_nm_grains_cm-1": {"50%": 110, "90%": 269}, "percent_of_heat_by_the_lowest_three_branches_in_100_nm_grains": 21, "lattice_thermal_diffusivity_mm2_per_s": 1.8, "isochoric_heat_capacity_MJ_per_m3_K": 2.59, "heat_carriers": {"median_free_path_nm": 10, "median_speed_km_per_s": 3.2, "median_lifetime_ps": 3.4, "percent_of_heat_capacity_that_carries_half_the_heat": 2.2}, "frequency_below_which_heat_is_carried_cm-1": {"50%": 80, "90%": 252}, "percent_of_heat_by_frequency_cm-1": {"0 to 50": 36, "50 to 100": 21, "100 to 150": 17, "150 to 200": 9, "200 to 250": 7, "250 to 300": 4, "300 to 350": 1, "350 to 400": 1, "over 400": 4}, "percent_of_heat_by_branch": {"1": 16, "2": 9, "3": 3, "4": 6, "5": 18, "6": 9, "7 to 24": 40}, "modes_that_carry_the_most_heat": [{"branch": 5, "at": "q = (0, 0, 1/5)", "equivalent_wavevectors": 2, "frequency_cm-1": 39, "speed_km_per_s": 7.2, "lifetime_ps": 52, "percent_of_heat": 4.6}, {"branch": 4, "at": "q = (1/17, 0, 1/5)", "equivalent_wavevectors": 6, "frequency_cm-1": 45, "speed_km_per_s": 5.4, "lifetime_ps": 19, "percent_of_heat": 2.8}, {"branch": 1, "at": "q = (1/17, 0, 0)", "equivalent_wavevectors": 6, "frequency_cm-1": 9, "speed_km_per_s": 1.5, "lifetime_ps": 160, "percent_of_heat": 2.2}, {"branch": 2, "at": "q = (1/17, 0, 0)", "equivalent_wavevectors": 6, "frequency_cm-1": 21, "speed_km_per_s": 2.9, "lifetime_ps": 31, "percent_of_heat": 1.7}, {"branch": 1, "at": "q = (1/17, 0, 1/5)", "equivalent_wavevectors": 6, "frequency_cm-1": 23, "speed_km_per_s": 2.9, "lifetime_ps": 35, "percent_of_heat": 1.5}, {"branch": 2, "at": "q = (1/17, 1/17, 1/5)", "equivalent_wavevectors": 12, "frequency_cm-1": 36, "speed_km_per_s": 3.1, "lifetime_ps": 18, "percent_of_heat": 1.5}, {"branch": 1, "at": "q = (1/17, 0, 2/5)", "equivalent_wavevectors": 6, "frequency_cm-1": 28, "speed_km_per_s": 2.8, "lifetime_ps": 44, "percent_of_heat": 1.4}, {"branch": 1, "at": "q = (2/17, 0, 1/5)", "equivalent_wavevectors": 6, "frequency_cm-1": 38, "speed_km_per_s": 4.1, "lifetime_ps": 20, "percent_of_heat": 1.3}], "heat_capacity_weighted_anharmonic_linewidth_percent_of_frequency": 7.7, "that_linewidth_without_four_phonon_scattering_percent": 3.5, "cubic_forces_at_classical_thermal_displacements_percent_of_harmonic": 27, "four_phonon_percent_of_heat_carrying_phonons_scattering": 25, "tunnelling_percent_of_conductivity": 9}, "ground_state": {"method": "r²SCAN", "program": "dft", "energy_above_hull_meV_per_atom": 41, "magnetic_order": "none"}, "notes_on_the_results": {"notes": ["The conductivity would be 56% higher without four-phonon scattering, and unchanged in the relaxation-time approximation. The rise without four-phonon scattering is more than those collisions' share suggests, partly since it rests on modes with little other scattering, which are sampled coarsely.", "Our own correction for the longest sound waves, which phono3py's mesh samples poorly, gives 7% of the conductivity.", "The grains' walls are taken to scatter every phonon. The conductivity in grains includes 0.41 W/(m K) of tunnelling, which was calculated again with the walls' scattering added to the modes' widths. The values by axis within one grain include tunnelling.", "Tunnelling isn't calculated again for the mean values without four-phonon scattering and with one isotope of each element, but is held at 0.41 W/(m K).", "By the fitted force constants, the lowest optical mode at Γ is 35 cm⁻¹, moving the atoms mostly perpendicular to c, with 39% of its kinetic energy on Y, 32% on O (18% on O2 and 13% on O1) and 28% on Sc; and the lowest mode of the waves that double the cell, at A, is 19 cm⁻¹, moving the atoms mostly perpendicular to c, with 49% of its kinetic energy on Y, 33% on Ag and 18% on O (18% on O1). Under 40 cm⁻¹ the fit can be off by tens of cm⁻¹, and can hide a weak instability. A mode can be low because its atoms are heavy, so these shares needn't show which atom is held most loosely.", "At 600 K its phonons are strongly damped. Heat then also shifts their frequencies, which is left out, and can change the value by a third or more.", "A separate calculation of its harmonic spectrum, by frozen waves, found no imaginary mode at its own wavevectors."]}, "run_times": {"this_property": ["Drawing of randomly displaced supercells: 1 s on 4 vCPUs (AMD EPYC).", "r²SCAN single point, 110 runs: from 8 s (24 atoms, 9 k-points) to 18 s (40 atoms, 6 k-points) on 4 vCPUs (AMD EPYC), summing to 23 min.", "r²SCAN single point, 2 runs (40 atoms, 12 k-points): 7 s each on 16 vCPUs (AMD EPYC).", "r²SCAN DFPT permittivity and Born charges with their ground state (8 atoms, 98 k-points, further k-points of its own for the field's response): 19 s on 4 vCPUs (AMD EPYC).", "phono3py and FourPhonon, phonon Boltzmann transport with three-phonon scattering and randomly sampled four-phonon processes, after a fit of force constants to given forces (8 atoms, 1,445 three-phonon q-points): 6.5 min on 16 vCPUs (AMD EPYC).", "Together these used 3.4 vCPU-hours."]}}